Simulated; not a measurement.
{"material": "amorphous Si₂₈Te₇₂", "nominal_atomic_percent": {"Si": 28.0, "Te": 72.0}, "how_its_cells_were_made": "A learned potential (a NEP) cooled 6 melts of about 100 atoms (starting temperature 1200 K) at 0.7 K/ps, under 0.3 GPa, and another, PET-MAD, annealed them. VASP, in r²SCAN+rVV10 without spin, then relaxed each glass's atoms and volume at 0 K. The melts were cooled under a load, which was chosen to bring six trial glasses near their measured densities. So fast a quench leaves more disorder than a real glass has, and the composition may really crystallise or unmix.", "cell": "Number 3 of 6. One cell's values scatter about the glass's.", "atoms_in_the_cell": {"Si": 28, "Te": 72}, "structure": {"method": "A learned potential's quench, last relaxed in r²SCAN+rVV10 by our DFT code.", "cubic_cell_side_angstrom": 15.437, "positions_angstrom": {"Si": [[5.99, 14.06, 2.48], [7.49, 5.53, 3.31], [10.27, 5.66, 0.58], [7.32, 11.76, 8.26], [7.66, 2.42, 7.91], [8.25, 10.43, 11.82], [3.65, 11.81, 9.21], [14.83, 0.42, 13.66], [1.5, 5.85, 5.92], [14.52, 13.99, 12.24], [8.22, 12.05, 14.53], [7.14, 3.98, 14.87], [12.28, 9.67, 7.82], [12.53, 13.71, 5.09], [13.13, 6.06, 6.72], [8.9, 6.62, 12.55], [1.72, 6.54, 14.21], [4.16, 7.53, 4.02], [11.09, 11.34, 6.74], [6.72, 15.4, 15.18], [12.22, 1.03, 11.32], [5.09, 15.0, 8.79], [15.34, 11.24, 9.75], [12.38, 3.65, 8.75], [10.4, 3.92, 10.07], [2.12, 4.27, 11.89], [2.08, 8.85, 0.95], [14.62, 11.19, 15.34]], "Te": [[12.03, 3.83, 6.25], [6.34, 10.74, 13.45], [14.24, 2.76, 3.62], [0.14, 0.98, 5.2], [8.98, 11.61, 1.46], [12.87, 8.08, 1.67], [6.53, 7.29, 4.88], [2.8, 9.15, 5.35], [8.69, 12.38, 10.25], [0.28, 2.65, 1.21], [0.23, 13.79, 9.97], [0.51, 12.22, 13.43], [8.44, 4.73, 8.7], [6.76, 5.34, 12.74], [0.98, 6.59, 1.16], [2.83, 0.11, 7.74], [3.29, 4.58, 14.12], [4.41, 8.85, 1.9], [1.63, 0.32, 1.63], [9.82, 6.45, 2.94], [9.51, 3.34, 15.37], [9.59, 0.77, 7.7], [6.96, 11.92, 3.32], [10.21, 10.97, 13.33], [13.43, 1.39, 9.11], [5.92, 1.98, 13.91], [14.8, 6.92, 5.04], [5.94, 5.22, 1.33], [6.07, 1.68, 9.78], [0.17, 5.88, 12.34], [4.61, 13.55, 10.78], [11.72, 9.16, 10.19], [8.16, 8.19, 10.66], [4.89, 13.73, 0.22], [13.78, 5.75, 9.13], [3.1, 5.22, 4.08], [13.37, 2.41, 13.1], [3.87, 1.61, 2.71], [9.4, 7.68, 14.78], [8.68, 10.48, 6.59], [0.91, 3.7, 7.09], [11.84, 11.39, 4.33], [9.78, 1.71, 11.13], [11.37, 0.19, 3.97], [2.5, 8.94, 13.91], [4.3, 14.81, 4.21], [9.02, 15.0, 5.25], [12.03, 14.02, 11.9], [1.86, 0.95, 13.83], [14.01, 15.17, 0.59], [3.46, 3.39, 8.1], [13.6, 9.0, 14.57], [14.93, 13.85, 4.37], [2.58, 7.46, 7.54], [3.54, 5.31, 10.07], [11.99, 13.53, 7.59], [12.81, 5.54, 0.63], [8.45, 3.52, 4.43], [11.25, 7.73, 6.54], [11.08, 5.53, 11.91], [7.68, 0.43, 2.0], [2.48, 12.82, 7.19], [5.45, 10.12, 8.62], [1.86, 1.87, 11.18], [2.13, 10.16, 10.32], [13.75, 10.49, 11.58], [14.77, 10.12, 7.55], [8.41, 14.4, 13.63], [0.79, 10.86, 1.85], [12.71, 12.69, 0.48], [6.41, 13.77, 7.01], [6.25, 2.66, 5.87]]}}, "density": {"method": "The volume that VASP's r²SCAN+rVV10 gave after the learned potential's quench.", "known_error": "It was about 4% under the measured density in 32 chalcogenide glasses and films.", "g_per_cm3": 4.5}, "thermal_conductivity": {"method": "Calculated by the harmonic theory of Allen and Feldman, in r²SCAN+rVV10 without spin, by our plane-wave PAW DFT code. That relaxed the cell's atoms again at its volume, to 0.003 eV/Å, and found its force constants by perturbation theory, at 300 eV and Γ. They were interpolated to 4×4×4 wavevectors, with the long-ranged forces of the Born charges. A mode's diffusivity sums its couplings to the others by the heat flux, and we gave that sum's delta function a Gaussian's standard deviation of 0.31 meV, which is four spacings of the lower half of the modes. The modes have Bose–Einstein statistics, and the structure is frozen at every temperature. Anharmonicity, the long free paths of sound waves, any electrons' heat and a film's interfaces are left out.", "known_error": "It usually reads low, and it failed its check on changes. For about 35 chalcogenide glasses and films at room temperature, it gave a median of about 0.75 of the measured value, and 0.6 to 1.15 for eight in ten. Most bulk selenides read about 0.7, as did Ge₂Sb₂Te₅, the best-measured film, while one laboratory's films and two Te-rich glasses mostly read high. It followed the changes among bulk Ge–Ga–Se glasses, but among like tellurides it did worse than assuming none. Other temperatures are unchecked, and many such glasses soften or crystallise below 600 K.", "at_300_k_w_per_m_k": 0.114, "along_x_y_and_z_at_300_k_w_per_m_k": [0.112, 0.119, 0.109], "by_temperature_w_per_m_k": {"100 K": 0.1, "150 K": 0.106, "200 K": 0.11, "250 K": 0.112, "300 K": 0.114, "400 K": 0.115, "500 K": 0.116, "600 K": 0.116}}, "dielectric_response": {"method": "Perturbation theory in r²SCAN+rVV10 by our DFT code, on one shifted k-point, with the ions' part from the harmonic modes at Γ. One soft mode can dominate that part in a cell.", "known_error": "These weren't checked against measurements, and defect levels in a quenched cell's gap can inflate them. In 99 chalcogenide cells the electronic constant was a median 6% above that of a method in VASP, and the static one 9%.", "electronic_dielectric_constant": 8.27, "static_dielectric_constant": 10.4, "mean_born_charges_e": {"Si": 1.96, "Te": -0.76}}, "run_times": ["r²SCAN+rVV10 relaxation, perturbation theory with a field and Allen–Feldman sums in our DFT code (100 atoms): 1,975 s on 16 vCPUs (AMD EPYC)."]}